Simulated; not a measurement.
{"material": "RuAl(110) on B-ended MoB₂(0001) (rhombohedral MoB₂ structure)", "family": "metal films on borides", "design": {"metal": "RuAl(110)", "substrate": "MoB2(0001):B"}, "interface": "RuAl(110) on B-ended MoB₂(0001) (rhombohedral MoB₂ structure)", "metal_structure": "caesium chloride", "model": "A clean film on a clean face, at 0 K. It is strained to a common cell with at least six of its atoms to a layer, and never to a smaller one or a multiple of that, even where the two lattices match, so it usually meets the face at many different sites. The work of adhesion is the work to part them, or twice the metal's surface energy if that is less. The contact angle follows from it by the Young–Dupré equation.", "method": "r²SCAN+rVV10 with PAW at 450 eV, in the DFT code. The learned potential PET-MAD searched for the face's reconstruction and the film's placing, and DFT relaxed the lowest that it found, with the ceramic's lower half held and the film's outer layers rigid. There is no dipole correction. Each material's crystal and surface energy, and an insulator's band edges, were calculated once beforehand, and aren't among this design's timed runs.", "check_against_measurements": {"summary": "The work of adhesion was compared with published wetting, mostly read at second hand (Samsonov 1973, Passerone 2006 and 2007, and others). Nearly all is of liquid drops, whose works were divided by 0.78, the median ratio of the liquids' measured tensions to the calculated surface energies. On 18 pairs, changes were 1.21 J/m² off, against 1.36 for predicting none. All 18 were calculated to wet fully, though 13 were measured at over 90°, perhaps on oxidised faces. Each value is then twice the metal's surface energy, whatever the substrate. With one disputed pair, Cu on TiB₂, the method is no better than predicting no change. The height is unchecked. Those pairs are all on TiB₂, ZrB₂ and HfB₂, so the other borides are unchecked, as are films of Sb, Bi and compounds.", "properties": {"work of adhesion": {"bar": "missed, with an error in a change of 1.21 J/m² where at most 0.45 was allowed, and 55% of signs right where 80% were needed", "least_change_taken_as_resolved": "1.3 J/m²"}}}, "warnings": ["This face's ending names its highest atoms, or an ionic crystal's highest cation, which needn't make up its whole outer plane.", "The film is perfectly ordered, and none of its elements is let gather at a face. Its contact angle is only formal."], "work_of_adhesion_J_per_m2": 4.16, "work_to_part_J_per_m2": 4.16, "work_to_part_before_sides_relax_J_per_m2": 4.64, "work_to_part_by_PET_MAD_J_per_m2": 3.66, "given_back_as_sides_relax_J_per_m2": {"film": 0.29, "ceramic": 0.19}, "contact_angle_degrees": 57, "metal_surface_energy_J_per_m2": 2.7, "ceramic_surface_energy_mean_of_both_faces_J_per_m2": 3.67, "first_layer_above_highest_ceramic_atom_angstrom": 1.81, "first_layer_to_nearest_ceramic_atom": {"Al–B": {"least_angstrom": 2.22, "mean_angstrom": 2.3, "film_atoms": 6, "film_atoms_near_the_least": 6, "near_means_within_angstrom": 0.35}, "Al–Mo": {"least_angstrom": 3.7, "mean_angstrom": 3.85, "film_atoms": 6, "film_atoms_near_the_least": 6, "near_means_within_angstrom": 0.35}, "Ru–B": {"least_angstrom": 2.09, "mean_angstrom": 2.13, "film_atoms": 6, "film_atoms_near_the_least": 6, "near_means_within_angstrom": 0.35}, "Ru–Mo": {"least_angstrom": 3.07, "mean_angstrom": 3.62, "film_atoms": 6, "film_atoms_near_the_least": 1, "near_means_within_angstrom": 0.35}}, "in_the_top_angstrom_of_a_cell_of_the_bare_face": "2 B", "area_angstrom2": 78.4, "film_principal_strains": [0.0318, 0.0109], "angle_as_laid_between_film_shortest_in_plane_bond_and_face_shortest_repeat_degrees": 19.1, "k_mesh": [5, 2, 1], "crystals": ["MoB₂ is indexed in R-3m, with a = 3.010 Å, c = 20.848 Å, as DFT relaxed it. It started from the Materials Project's entry mp-2331, which PET-MAD relaxed first.", "RuAl is indexed in Pm-3m, with a = 2.977 Å, as DFT relaxed it. It started from the Crystallography Open Database's entry 1527371, which PET-MAD relaxed first."], "structure_relaxed_by_PET_MAD": {"cell_angstrom": [[4.514, 2.606, 0.0], [-7.524, 13.032, 0.0], [0.0, 0.0, 31.577]], "elements": ["B", "B", "B", "B", "B", "B", "B", "B", "B", "B", "B", "B", "B", "B", "B", "B", "B", "B", "B", "B", "Mo", "Mo", "Mo", "Mo", "Mo", "Mo", "Mo", "Mo", "Mo", "Mo", "B", "B", "B", "B", "B", "B", "B", "B", "B", "B", "B", "B", "B", "B", "B", "B", "B", "B", "B", "B", "Mo", "Mo", "Mo", "Mo", "Mo", "Mo", "Mo", "Mo", "Mo", "Mo", "B", "B", "B", "B", "B", "B", "B", "B", "B", "B", "B", "B", "B", "B", "B", "B", "B", "B", "B", "B", "Mo", "Mo", "Mo", "Mo", "Mo", "Mo", "Mo", "Mo", "Mo", "Mo", "B", "B", "B", "B", "B", "B", "B", "B", "B", "B", "B", "B", "B", "B", "B", "B", "B", "B", "B", "B", "Mo", "Mo", "Mo", "Mo", "Mo", "Mo", "Mo", "Mo", "Mo", "Mo", "Al", "Al", "Al", "Al", "Al", "Al", "Ru", "Ru", "Ru", "Ru", "Ru", "Ru", "Al", "Al", "Al", "Al", "Al", "Al", "Ru", "Ru", "Ru", "Ru", "Ru", "Ru", "Al", "Al", "Al", "Al", "Al", "Al", "Ru", "Ru", "Ru", "Ru", "Ru", "Ru", "Al", "Al", "Al", "Al", "Al", "Al", "Ru", "Ru", "Ru", "Ru", "Ru", "Ru"], "positions_angstrom": [[-4.532, 9.554, 17.797], [-2.972, 12.2, 17.837], [-2.989, 6.95, 17.737], [-1.53, 9.461, 17.798], [-1.493, 4.308, 17.861], [-0.042, 6.919, 17.972], [0.027, 1.685, 17.853], [1.488, 4.332, 17.715], [-6.045, 12.242, 17.859], [-4.445, 14.814, 17.847], [-1.52, 13.075, 17.77], [-4.501, 13.111, 17.754], [-0.01, 10.401, 17.992], [-2.998, 10.399, 17.85], [1.497, 7.813, 17.838], [-1.5, 7.774, 17.611], [3.0, 5.151, 17.843], [-0.021, 5.193, 17.708], [-2.992, 15.652, 17.587], [1.518, 2.616, 17.843], [-1.506, 11.296, 16.229], [-4.503, 11.314, 16.193], [-0.005, 8.69, 16.187], [-3.041, 8.693, 16.222], [1.498, 6.092, 16.23], [-1.532, 6.055, 16.172], [3.01, 3.48, 16.167], [-0.01, 3.453, 16.197], [-2.994, 13.898, 16.174], [-5.997, 13.928, 16.166], [-1.493, 13.034, 14.62], [-4.506, 13.027, 14.604], [-0.01, 10.421, 14.627], [-3.019, 10.434, 14.63], [1.488, 7.81, 14.61], [-1.517, 7.816, 14.608], [3.0, 5.216, 14.61], [-0.005, 5.202, 14.618], [-2.994, 15.639, 14.6], [1.504, 2.611, 14.595], [-1.509, 11.296, 13.992], [-4.512, 11.296, 13.975], [-0.012, 8.686, 13.975], [-3.023, 8.693, 13.986], [1.495, 6.079, 13.986], [-1.515, 6.077, 13.966], [3.006, 3.481, 13.963], [-0.004, 3.476, 13.974], [-3.001, 13.898, 13.966], [-6.012, 13.902, 13.96], [-6.014, 10.424, 12.395], [-4.51, 13.031, 12.387], [-4.517, 7.821, 12.399], [-3.01, 10.426, 12.4], [-3.013, 5.211, 12.393], [-1.509, 7.82, 12.394], [-1.506, 2.609, 12.392], [-0.0, 5.213, 12.394], [0.004, 0.001, 12.386], [1.506, 2.609, 12.385], [-1.505, 11.294, 10.839], [-4.514, 11.294, 10.839], [0.0, 8.688, 10.839], [-3.01, 8.688, 10.839], [1.505, 6.082, 10.839], [-1.505, 6.082, 10.839], [3.01, 3.475, 10.839], [0.0, 3.475, 10.839], [-3.01, 13.901, 10.839], [1.505, 0.869, 10.839], [-4.514, 9.557, 10.789], [-3.01, 12.163, 10.789], [-3.01, 6.95, 10.789], [-1.505, 9.557, 10.789], [-1.505, 4.344, 10.789], [0.0, 6.95, 10.789], [0.0, 1.738, 10.789], [1.505, 4.344, 10.789], [-6.019, 12.163, 10.789], [3.01, 1.738, 10.789], [-6.019, 10.425, 9.233], [-4.514, 13.032, 9.233], [-4.514, 7.819, 9.233], [-3.009, 10.425, 9.233], [-3.009, 5.212, 9.233], [-1.504, 7.819, 9.233], [-1.504, 2.606, 9.233], [0.0, 5.212, 9.233], [-7.524, 13.032, 9.233], [1.505, 2.606, 9.233], [-4.514, 9.557, 7.6], [-3.01, 12.163, 7.6], [-3.01, 6.95, 7.6], [-1.505, 9.557, 7.6], [-1.505, 4.344, 7.6], [0.0, 6.95, 7.6], [0.0, 1.737, 7.6], [1.505, 4.344, 7.6], [-6.019, 12.163, 7.6], [-4.514, 14.769, 7.6], [-6.019, 10.426, 6.978], [-4.514, 13.032, 6.978], [-4.514, 7.819, 6.978], [-3.01, 10.426, 6.978], [-3.01, 5.213, 6.978], [-1.505, 7.819, 6.978], [-1.505, 2.606, 6.978], [0.0, 5.213, 6.978], [-0.0, -0.0, 6.978], [1.505, 2.606, 6.978], [-4.514, 9.557, 5.5], [-3.01, 12.163, 5.5], [-3.01, 6.95, 5.5], [-1.505, 9.557, 5.5], [-1.505, 4.344, 5.5], [0.0, 6.95, 5.5], [0.0, 1.737, 5.5], [1.505, 4.344, 5.5], [-6.019, 12.163, 5.5], [-4.514, 14.769, 5.5], [1.567, 6.524, 19.926], [4.28, 5.259, 19.921], [3.234, 10.401, 19.908], [-2.336, 12.994, 19.937], [0.556, 11.615, 19.974], [-0.568, 16.924, 19.921], [3.841, 7.879, 19.734], [2.011, 3.949, 19.709], [1.005, 9.085, 19.73], [-0.015, 14.06, 19.25], [-1.729, 10.357, 19.712], [-2.844, 15.644, 19.674], [2.389, 8.47, 21.918], [5.161, 7.164, 21.883], [-0.377, 9.753, 21.938], [-1.404, 14.954, 21.888], [1.36, 13.659, 21.904], [-4.154, 16.278, 21.926], [2.904, 5.867, 21.914], [-1.89, 17.562, 21.892], [0.138, 7.168, 21.914], [-0.888, 12.373, 21.839], [1.892, 11.061, 21.912], [-3.667, 13.645, 21.854], [1.503, 6.502, 23.972], [4.261, 5.199, 23.972], [3.258, 10.412, 23.972], [-2.259, 13.018, 23.972], [0.499, 11.715, 23.972], [-0.504, 16.928, 23.972], [3.76, 7.805, 23.972], [2.004, 3.896, 23.972], [1.001, 9.108, 23.972], [-0.002, 14.321, 23.972], [-1.758, 10.412, 23.972], [-2.761, 15.624, 23.972], [2.38, 8.457, 26.077], [5.139, 7.154, 26.077], [-0.378, 9.76, 26.077], [-1.382, 14.973, 26.077], [1.377, 13.67, 26.077], [-4.14, 16.276, 26.077], [2.882, 5.85, 26.077], [-1.883, 17.579, 26.077], [0.123, 7.154, 26.077], [-0.88, 12.366, 26.077], [1.879, 11.063, 26.077], [-3.639, 13.67, 26.077]]}, "structure_relaxed_by_DFT": {"cell_angstrom": [[4.514, 2.606, 0.0], [-7.524, 13.032, 0.0], [0.0, 0.0, 31.577]], "elements": ["B", "B", "B", "B", "B", "B", "B", "B", "B", "B", "B", "B", "B", "B", "B", "B", "B", "B", "B", "B", "Mo", "Mo", "Mo", "Mo", "Mo", "Mo", "Mo", "Mo", "Mo", "Mo", "B", "B", "B", "B", "B", "B", "B", "B", "B", "B", "B", "B", "B", "B", "B", "B", "B", "B", "B", "B", "Mo", "Mo", "Mo", "Mo", "Mo", "Mo", "Mo", "Mo", "Mo", "Mo", "B", "B", "B", "B", "B", "B", "B", "B", "B", "B", "B", "B", "B", "B", "B", "B", "B", "B", "B", "B", "Mo", "Mo", "Mo", "Mo", "Mo", "Mo", "Mo", "Mo", "Mo", "Mo", "B", "B", "B", "B", "B", "B", "B", "B", "B", "B", "B", "B", "B", "B", "B", "B", "B", "B", "B", "B", "Mo", "Mo", "Mo", "Mo", "Mo", "Mo", "Mo", "Mo", "Mo", "Mo", "Al", "Al", "Al", "Al", "Al", "Al", "Ru", "Ru", "Ru", "Ru", "Ru", "Ru", "Al", "Al", "Al", "Al", "Al", "Al", "Ru", "Ru", "Ru", "Ru", "Ru", "Ru", "Al", "Al", "Al", "Al", "Al", "Al", "Ru", "Ru", "Ru", "Ru", "Ru", "Ru", "Al", "Al", "Al", "Al", "Al", "Al", "Ru", "Ru", "Ru", "Ru", "Ru", "Ru"], "positions_angstrom": [[-4.515, 9.55, 17.76], [-2.972, 12.205, 17.82], [-2.986, 6.962, 17.736], [-1.507, 9.486, 17.781], [-1.501, 4.324, 17.806], [-0.031, 6.926, 17.926], [0.01, 1.708, 17.82], [1.482, 4.34, 17.692], [-6.041, 12.237, 17.824], [-4.459, 14.827, 17.828], [-1.519, 13.067, 17.778], [-4.497, 13.109, 17.746], [0.011, 10.417, 17.954], [-2.986, 10.402, 17.85], [1.508, 7.822, 17.842], [-1.494, 7.786, 17.596], [2.99, 5.163, 17.831], [-0.013, 5.201, 17.698], [-2.988, 15.661, 17.596], [1.506, 2.626, 17.818], [-1.498, 11.301, 16.222], [-4.508, 11.32, 16.196], [-0.01, 8.681, 16.178], [-3.013, 8.693, 16.188], [1.512, 6.094, 16.208], [-1.522, 6.068, 16.156], [3.009, 3.484, 16.164], [-0.02, 3.446, 16.18], [-2.979, 13.906, 16.163], [-5.991, 13.926, 16.168], [-1.485, 13.044, 14.612], [-4.505, 13.03, 14.594], [-0.005, 10.42, 14.613], [-3.012, 10.444, 14.619], [1.499, 7.815, 14.597], [-1.507, 7.821, 14.593], [3.004, 5.217, 14.593], [-0.0, 5.206, 14.603], [-2.998, 15.646, 14.594], [1.51, 2.614, 14.585], [-1.5, 11.296, 14.008], [-4.505, 11.3, 13.996], [0.001, 8.69, 13.994], [-3.012, 8.694, 13.982], [1.5, 6.077, 13.997], [-1.505, 6.076, 13.976], [3.012, 3.48, 13.981], [-0.003, 3.477, 13.988], [-2.999, 13.903, 13.974], [-6.011, 13.905, 13.98], [-6.014, 10.426, 12.393], [-4.511, 13.029, 12.383], [-4.514, 7.824, 12.392], [-3.006, 10.424, 12.396], [-3.009, 5.213, 12.38], [-1.512, 7.825, 12.388], [-1.508, 2.608, 12.382], [0.002, 5.208, 12.382], [0.006, 0.002, 12.381], [1.503, 2.611, 12.376], [-1.505, 11.294, 10.839], [-4.514, 11.294, 10.839], [0.0, 8.688, 10.839], [-3.01, 8.688, 10.839], [1.505, 6.082, 10.839], [-1.505, 6.082, 10.839], [3.01, 3.475, 10.839], [0.0, 3.475, 10.839], [-3.01, 13.901, 10.839], [1.505, 0.869, 10.839], [-4.514, 9.557, 10.789], [-3.01, 12.163, 10.789], [-3.01, 6.95, 10.789], [-1.505, 9.557, 10.789], [-1.505, 4.344, 10.789], [0.0, 6.95, 10.789], [0.0, 1.738, 10.789], [1.505, 4.344, 10.789], [-6.019, 12.163, 10.789], [3.01, 1.738, 10.789], [-6.019, 10.425, 9.233], [-4.514, 13.032, 9.233], [-4.514, 7.819, 9.233], [-3.009, 10.425, 9.233], [-3.009, 5.212, 9.233], [-1.504, 7.819, 9.233], [-1.504, 2.606, 9.233], [0.0, 5.212, 9.233], [-7.524, 13.032, 9.233], [1.505, 2.606, 9.233], [-4.514, 9.557, 7.6], [-3.01, 12.163, 7.6], [-3.01, 6.95, 7.6], [-1.505, 9.557, 7.6], [-1.505, 4.344, 7.6], [0.0, 6.95, 7.6], [0.0, 1.737, 7.6], [1.505, 4.344, 7.6], [-6.019, 12.163, 7.6], [-4.514, 14.769, 7.6], [-6.019, 10.426, 6.978], [-4.514, 13.032, 6.978], [-4.514, 7.819, 6.978], [-3.01, 10.426, 6.978], [-3.01, 5.213, 6.978], [-1.505, 7.819, 6.978], [-1.505, 2.606, 6.978], [0.0, 5.213, 6.978], [0.0, -0.0, 6.978], [1.505, 2.606, 6.978], [-4.514, 9.557, 5.5], [-3.01, 12.163, 5.5], [-3.01, 6.95, 5.5], [-1.505, 9.557, 5.5], [-1.505, 4.344, 5.5], [0.0, 6.95, 5.5], [0.0, 1.737, 5.5], [1.505, 4.344, 5.5], [-6.019, 12.163, 5.5], [-4.514, 14.769, 5.5], [1.557, 6.507, 19.884], [4.291, 5.282, 19.88], [3.188, 10.397, 19.858], [-2.343, 13.008, 19.897], [0.568, 11.604, 19.931], [-0.564, 16.884, 19.884], [3.82, 7.87, 19.717], [2.031, 3.932, 19.69], [0.983, 9.068, 19.73], [-0.029, 14.064, 19.258], [-1.721, 10.338, 19.712], [-2.857, 15.651, 19.682], [2.369, 8.455, 21.87], [5.16, 7.16, 21.829], [-0.387, 9.745, 21.902], [-1.404, 14.939, 21.837], [1.353, 13.649, 21.864], [-4.162, 16.278, 21.883], [2.9, 5.861, 21.864], [-1.891, 17.553, 21.839], [0.112, 7.156, 21.854], [-0.896, 12.355, 21.795], [1.882, 11.047, 21.883], [-3.668, 13.643, 21.824], [1.495, 6.494, 23.915], [4.254, 5.191, 23.915], [3.251, 10.404, 23.915], [-2.267, 13.01, 23.915], [0.492, 11.707, 23.915], [-0.511, 16.92, 23.915], [3.752, 7.797, 23.915], [1.997, 3.888, 23.915], [0.994, 9.1, 23.915], [-0.01, 14.313, 23.915], [-1.765, 10.404, 23.915], [-2.768, 15.616, 23.915], [2.373, 8.449, 26.02], [5.132, 7.146, 26.02], [-0.386, 9.752, 26.02], [-1.389, 14.965, 26.02], [1.37, 13.662, 26.02], [-4.148, 16.268, 26.02], [2.875, 5.842, 26.02], [-1.891, 17.571, 26.02], [0.116, 7.146, 26.02], [-0.887, 12.358, 26.02], [1.871, 11.055, 26.02], [-3.646, 13.662, 26.02]]}, "run_times": ["search of a film's placings with PET-MAD (168 atoms): 113 s on 16 vCPUs (AMD EPYC).", "r²SCAN+rVV10 relaxation of a slab, 5 runs (48 to 168 atoms): 70 to 404 s each on 16 vCPUs (AMD EPYC)."]}